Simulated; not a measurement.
{"formula": "RbPdVS4", "space_group": "I4/mcm", "property": "band gap", "method": {"name": "HSE06, without phonons or spin–orbit coupling, but for the values that name the coupling", "program": "dft", "known_error": "In our tests on nine compounds of Pd, Pt or Ir without moments, none an oxide, fluoride or chloride, HSE06 missed the measured gap by 0.3 eV on average, either way."}, "notes": ["Coordinates of k are in the reciprocal axes of the conventional cell."], "values": {"band_gap_eV": 2.2, "gap_type": "indirect", "valence_top_at": "zone-boundary point k = (0, 0, 1)", "conduction_bottom_at": "zone-boundary point k = (0.5, 0.5, 0)", "least_direct_gap_eV": 2.31, "least_direct_gap_at": "zone-boundary point k = (0.5, 0.5, 0)", "band_gap_with_spin_orbit_eV": 2.19}, "structure": {"cell": {"a": 8.245, "c": 11.448}, "sites": [["Rb", "4a", 0, 0, 0.25], ["Pd", "4d", 0, 0.5, 0], ["V", "4b", 0, 0.5, 0.25], ["S", "16l", 0.1477, 0.6477, 0.1375]], "relaxed_in": "r²SCAN+rVV10", "starting_structure": "a calculated one from the Open Quantum Materials Database"}, "ground_state": {"method": "r²SCAN+rVV10", "program": "dft", "energy_above_hull_meV_per_atom": 0, "band_gap_eV": 1.38, "magnetic_order": "none"}, "notes_on_the_results": {"notes": ["The gap with spin–orbit coupling is HSE06's, less the 0.01 eV that the coupling takes from the gap in r²SCAN on this structure."]}, "run_times": {"this_property": ["HSE06 single point with band energies (14 atoms, 75 k-points, bands at 4 k-points): 28 s on 16 vCPUs (AMD EPYC).", "r²SCAN single point, 2 runs (14 atoms): 10 s (3×3×3 k-mesh) and 18 s (5×5×5 k-mesh) on 4 vCPUs (Intel Xeon).", "r²SCAN single point with band energies, 3 runs (14 atoms, 3×3×3 k-mesh): from 16 s (bands at 15 k-points) to 22 s (bands at 37 k-points) on 4 vCPUs (Intel Xeon), summing to 59 s.", "r²SCAN+SOC single point with band energies (14 atoms, 3×3×3 k-mesh, with a search for the band edges over many further k-points): 8 s on 16 vCPUs (AMD EPYC).", "Together these used 15 vCPU-minutes.", "Of these, the runs added for a study of the band edges with spin–orbit coupling (methods run: r²SCAN, r²SCAN+SOC) used 7.9 vCPU-minutes.", "A calculation may also rest on runs that weren't added for it."]}}